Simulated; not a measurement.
{"formula": "V2WRu3", "space_group": "P4/mmm", "property": "Bader charges", "method": {"name": "r²SCAN, with Bader's analysis of the density", "program": "our DFT code", "known_error": "In our tests on over 100 crystals, our DFT code's and VASP's mean charges of an element differed by 0.01 e in the median, and by about 0.3 e at most, in perchlorates, where our DFT code's match a calculation with all the electrons."}, "notes": ["Sites are numbered by element in the order of the structure's list, and are given only where an element's atoms differ by 0.05 e or more.", "A Bader charge is not an oxidation state: in a salt it's usually smaller, and in an alloy it also counts how the atoms share the space.", "Our own script averages the atoms' charges, and gives any maximum of the density on a bond between two like atoms of a non-metal or metalloid to those atoms.", "Electrons between the atoms, as in an electride, count as an atom's unless the density has a maximum there.", "The values leave out spin–orbit coupling."], "caution": "The crystal's structure or ground state is in some doubt; see the notes after the results.", "values": {"mean_charges_e": {"V": 1.13, "W": 0.59, "Ru": -0.95}, "charges_of_unlike_sites_e": {"Ru1": -1.07, "Ru2": -0.89}, "mean_basin_volumes_Å3": {"V": 8.9, "W": 15.3, "Ru": 16.6}}, "structure": {"cell": {"a": 2.891, "c": 9.925}, "sites": [["V", "2g", 0, 0, 0.3407], ["W", "1a", 0, 0, 0], ["Ru", "1d", 0.5, 0.5, 0.5], ["Ru", "2h", 0.5, 0.5, 0.1935]], "relaxed_in": "r²SCAN", "starting_structure": "a calculated one from the Alexandria database"}, "ground_state": {"method": "r²SCAN", "program": "our DFT code", "energy_above_hull_meV_per_atom": 83, "magnetic_order": "antiferromagnetic", "kind_of_order_is_decided_in_this_method": false}, "notes_on_the_results": {"notes": ["The remaining notes are on the crystal's structure and ground state.", "The magnetic order is undecided, since the lowest states are too close to rank with confidence. DFT often gives a metal weak moments that the real one lacks, so this one's may not be real."]}, "run_times": {"this_property": ["Our DFT code, r²SCAN single point with Bader charges (6 atoms, 1,152 k-points, spin-polarised): 2.1 min on 4 vCPUs (AMD EPYC)."]}}